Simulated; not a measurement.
{"formula": "K2PuSnS4", "space_group": "P2/m", "property": "altermagnetism and spin splitting", "method": {"name": "r²SCAN+rVV10", "program": "dft", "known_error": "Its classing of a given order agreed with a second analysis for all 137 antiferromagnets in our tests, so it is as sure as the calculated order and structure."}, "notes": ["The values leave out spin–orbit coupling.", "The remaining notes are on the crystal's structure and ground state.", "A partly filled 5f shell has several states in r²SCAN, and a calculation can end in one that is up to 0.1 eV per atom above the lowest, with another gap and another ranking of the magnetic orders.", "The moments on plutonium are the spins alone, without the orbital moment, which opposes the spin and is usually as large or larger. The real moments on plutonium, and their order, may be quite different, or they may vanish. With five 5f electrons plutonium's real moment is about 1 μB at most, and with six it is zero, so a larger spin here doesn't mean a larger real moment.", "r²SCAN puts the filled 5f levels of plutonium too high and the empty ones too low, so the real gap may be much wider than r²SCAN's.", "r²SCAN+rVV10 can choose the wrong magnetic order, or give one to a crystal that really has none."], "values": {"is_altermagnet": false, "largest_spin_moment_within_a_sphere_μB": 4.28}, "structure": {"cell": {"a": 7.19, "b": 4.1, "c": 7.513, "beta": 107.93}, "sites": [["K", "1a", 0, 0, 0], ["K", "1e", 0.5, 0.5, 0], ["Pu", "1f", 0, 0.5, 0.5], ["Sn", "1g", 0.5, 0, 0.5], ["S", "2m", 0.2263, 0, 0.703], ["S", "2n", 0.2506, 0.5, 0.2968]], "relaxed_in": "r²SCAN+rVV10", "starting_structure": "a calculated one from the Alexandria database"}, "ground_state": {"method": "r²SCAN+rVV10", "program": "dft", "energy_above_hull_meV_per_atom": 39, "magnetic_order": "antiferromagnetic"}, "notes_on_the_results": {"notes": ["In the calculated order, spins are opposed in all of the Pu–Pu pairs at 4.10 Å. The real crystal's pattern can be another.", "It isn't an altermagnet, since a translation takes one spin's atoms to the other's, which makes the two spins' bands the same at every k-point. None of the orders that were searched is one."]}}